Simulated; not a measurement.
{"series": "Exchange of hydroxide, oxide or water for C₃H₄O₄, to give Ge(IV) with 2 × malonate, at a net charge of q", "what_changes": "the net charge q, by protons", "about": "These values are gathered from the members' own records, and the series may have further members that aren't given here. A pair of members is compared in the methods that have both. The methods disagree on it if two put it in opposite orders, each by more than any stated margin, and it's otherwise too close to tell if one is within that margin. Signs are counted likewise. A percentage is null where the mean size is within the margin. Agreement between methods doesn't show that they're right.", "quantities": [{"quantity": "log₁₀ K of exchange, with 12 outer waters", "methods_and_checks": ["Single points in def2-TZVPD and SMD water, with any CCSD(T) in a local approximation (DLPNO) and near its basis limit, on B3LYP-D4's structures and vibrations of the lowest forms that a learned potential proposed, at 25 °C. Any CCSD(T) has ωB97M-V's outer waters. All methods share their arrangements, which scatter by about 6 kJ/mol a solute, so small differences between members may be chance. We found too few measured constants of this sort to check it. As a rough guide, this is the check of our binding constants. Against 553 binding constants that were measured, or follow from measured constants, ωB97M-V's values with 12 outer waters were 2.5 powers of ten off on average (50% of their mean size), with a mean error of +1.8."], "members": [{"member": "q = 0", "note": "[Ge(C₃H₃O₄)(OH)₃(H₂O)] + C₃H₄O₄ ⇌ [Ge(C₃H₂O₄)₂(H₂O)₂] + 2 H₂O.", "ωB97M-V": 5.4, "PBE0-D3(BJ)": 4.3, "r²SCAN-D4": 3.9}, {"member": "q = −1", "note": "[Ge(C₃H₂O₄)(OH)₃(H₂O)]⁻ + C₃H₄O₄ ⇌ [Ge(C₃H₂O₄)₂(OH)(H₂O)]⁻ + 2 H₂O.", "ωB97M-V": 6.2, "PBE0-D3(BJ)": 6.6, "r²SCAN-D4": 4.8}, {"member": "q = −2", "note": "[Ge(C₃H₂O₄)(OH)₄]²⁻ + C₃H₄O₄ ⇌ [Ge(C₃H₂O₄)₂(OH)₂]²⁻ + 2 H₂O. Its record lists a doubt.", "ωB97M-V": 8.4, "PBE0-D3(BJ)": 8.5, "r²SCAN-D4": 8.7}], "agreement": {"margin": 0.5, "all methods": {"on_each_member's_sign": {"agree": 3, "disagree": 0}, "on_each_pair's_order": {"agree": 3, "disagree": 0}}, "PBE0-D3(BJ) against ωB97M-V": {"on_each_member's_sign": {"agree": 3, "disagree": 0}, "on_each_pair's_order": {"agree": 3, "disagree": 0}, "mean_difference": -0.2, "mean_absolute_difference_as_percent_of_the_mean_size": 8.0, "mean_absolute_difference_in_changes_between_members_as_percent_of_their_mean_size": 50.0}, "r²SCAN-D4 against ωB97M-V": {"on_each_member's_sign": {"agree": 3, "disagree": 0}, "on_each_pair's_order": {"agree": 3, "disagree": 0}, "mean_difference": -0.867, "mean_absolute_difference_as_percent_of_the_mean_size": 16.0, "mean_absolute_difference_in_changes_between_members_as_percent_of_their_mean_size": 60.0}}}, {"quantity": "log₁₀ K of exchange, with no outer waters", "methods_and_checks": ["Single points in def2-TZVPD and SMD water, with any CCSD(T) in a local approximation (DLPNO) and near its basis limit, on B3LYP-D4's structures and vibrations of the lowest forms that a learned potential proposed, at 25 °C. Each species' form was chosen by ωB97M-V, allowing for outer waters, and so needn't be its lowest without them, or in another method. We found too few measured constants of this sort to check it. As a rough guide, this is the check of our binding constants. Against 553 binding constants that were measured, or follow from measured constants, ωB97M-V's values with no outer waters were 9.3 powers of ten off on average (185% of their mean size), with a mean error of +9.3."], "members": [{"member": "q = 0", "note": "[Ge(C₃H₃O₄)(OH)₃] + C₃H₄O₄ ⇌ [Ge(C₃H₂O₄)₂(H₂O)₂] + H₂O.", "ωB97M-V": -2.7, "PBE0-D3(BJ)": -2.9, "r²SCAN-D4": -1.2, "LC-ωPBE-D3(BJ)": -2.7}, {"member": "q = −1", "note": "[Ge(C₃H₂O₄)(OH)₃(H₂O)]⁻ + C₃H₄O₄ ⇌ [Ge(C₃H₂O₄)₂(OH)(H₂O)]⁻ + 2 H₂O.", "ωB97M-V": 5.9, "PBE0-D3(BJ)": 6.5, "r²SCAN-D4": 6.1, "LC-ωPBE-D3(BJ)": 7.0}, {"member": "q = −2", "note": "[Ge(C₃H₂O₄)(OH)₄]²⁻ + C₃H₄O₄ ⇌ [Ge(C₃H₂O₄)₂(OH)₂]²⁻ + 2 H₂O. Its record lists a doubt.", "ωB97M-V": 9.8, "PBE0-D3(BJ)": 9.2, "r²SCAN-D4": 9.7, "LC-ωPBE-D3(BJ)": 10.4}], "agreement": {"margin": 0.5, "all methods": {"on_each_member's_sign": {"agree": 3, "disagree": 0}, "on_each_pair's_order": {"agree": 3, "disagree": 0}}, "PBE0-D3(BJ) against ωB97M-V": {"on_each_member's_sign": {"agree": 3, "disagree": 0}, "on_each_pair's_order": {"agree": 3, "disagree": 0}, "mean_difference": -0.0667, "mean_absolute_difference_as_percent_of_the_mean_size": 7.6, "mean_absolute_difference_in_changes_between_members_as_percent_of_their_mean_size": 9.6}, "r²SCAN-D4 against ωB97M-V": {"on_each_member's_sign": {"agree": 3, "disagree": 0}, "on_each_pair's_order": {"agree": 3, "disagree": 0}, "mean_difference": 0.533, "mean_absolute_difference_as_percent_of_the_mean_size": 9.8, "mean_absolute_difference_in_changes_between_members_as_percent_of_their_mean_size": 12.8}, "LC-ωPBE-D3(BJ) against ωB97M-V": {"on_each_member's_sign": {"agree": 3, "disagree": 0}, "on_each_pair's_order": {"agree": 3, "disagree": 0}, "mean_difference": 0.567, "mean_absolute_difference_as_percent_of_the_mean_size": 9.2, "mean_absolute_difference_in_changes_between_members_as_percent_of_their_mean_size": 8.8}}}, {"quantity": "the product's shortest bond from the centre to that ligand, in Å", "methods_and_checks": ["B3LYP-D4 in C-PCM water, with no outer waters. Each species' form was chosen by ωB97M-V, allowing for outer waters, and so needn't be its lowest without them, or in another method."], "members": [{"member": "q = 0", "note": "In [Ge(C₃H₂O₄)₂(H₂O)₂].", "B3LYP-D4": 1.855}, {"member": "q = −1", "note": "In [Ge(C₃H₂O₄)₂(OH)(H₂O)]⁻.", "B3LYP-D4": 1.893}, {"member": "q = −2", "note": "In [Ge(C₃H₂O₄)₂(OH)₂]²⁻.", "B3LYP-D4": 1.941}]}]}